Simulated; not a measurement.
{"formula": "Rh3Al5", "space_group": "Cmmm", "property": "electric field gradients and quadrupole couplings", "method": {"name": "r²SCAN", "program": "dft", "known_error": "In our tests on 74 crystals, 83 quadrupole couplings of various elements lay typically 10% from the measured ones, and within 25% four times in five, though small ones can be far off."}, "notes": ["The gradients are for atoms at rest. Vzz is the tensor's principal value of largest size. A coupling is the size of eQVzz/h, for the isotope's tabulated quadrupole moment Q (Stone, IAEA, INDC(NDS)-0833, 2021). A site's number counts its element's sites in the structure's order."], "caution": "Some of these results are doubtful; see the notes after them.", "structure": {"cell": {"a": 7.383, "b": 7.436, "c": 4.042}, "sites": [["Rh", "2a", 0, 0, 0], ["Rh", "4h", 0.299, 0, 0.5], ["Al", "2b", 0.5, 0, 0], ["Al", "4e", 0.25, 0.25, 0], ["Al", "4j", 0, 0.2068, 0.5]], "relaxed_in": "r²SCAN", "starting_structure": "a calculated one from the Alexandria database"}, "values": {"sites": {"Rh1": {"Vzz_1e21_V_per_m2": 4.78, "asymmetry": 0.44}, "Rh2": {"Vzz_1e21_V_per_m2": -2.3, "asymmetry": 0.02}, "Al1": {"Vzz_1e21_V_per_m2": 3.27, "asymmetry": 0.7, "Vzz_axis": "along b", "isotope": "27Al", "quadrupole_coupling_size_MHz": 11.6, "highest_NQR_line_MHz": 3.22}, "Al2": {"Vzz_1e21_V_per_m2": -1.57, "asymmetry": 0.47, "Vzz_axis": "at 18° to its shortest bond (to Rh)", "isotope": "27Al", "quadrupole_coupling_size_MHz": 5.57, "highest_NQR_line_MHz": 1.6}, "Al3": {"Vzz_1e21_V_per_m2": 0.96, "asymmetry": 0.74, "Vzz_axis": "along a", "isotope": "27Al", "quadrupole_coupling_size_MHz": 3.42, "highest_NQR_line_MHz": 0.944}}}, "ground_state": {"method": "r²SCAN", "program": "dft", "energy_above_hull_meV_per_atom": 106, "magnetic_order": "none"}, "notes_on_the_results": {"notes": ["By Löwdin's projections, Al1's p orbital along the axis of Vzz holds 0.62 electrons, and the two across it 0.77 each on average; Al2's p orbital along the axis of Vzz holds 0.81 electrons, and the two across it 0.70 each on average; Al3's p orbital along the axis of Vzz holds 0.70 electrons, and the two across it 0.74 each on average. These counts move charge from anions to cations, so they compare only between sites with like neighbours, and to about 0.03 electron. In our tests an imbalance of under 0.2 electron followed the gradient poorly.", "At Rh1 and Rh2, a coarser mesh of k-points may change the gradient by up to a quarter, or by 0.04 × 10²¹ V/m² where it is small.", "The remaining notes are on the crystal's structure and ground state.", "Another structure of this formula, one built by analogy in space group P-1, lies 84 meV per atom below the crystal."]}, "run_times": {"this_property": ["r²SCAN single point with electric field gradients, 2 runs (8 atoms): 8 s (1,584 k-points) and 12 s (3,388 k-points) on 16 vCPUs (AMD EPYC).", "r²SCAN single point (8 atoms, 800 k-points): 15 s on 4 vCPUs (AMD EPYC).", "Together these used 6.3 vCPU-minutes."]}}